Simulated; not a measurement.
{"property": "binding energies and charge levels of a defect pair", "host": "wurtzite ZnO", "formula": "ZnO", "space_group": "P6_3mc", "defect": "Na on a site of Zn next to a vacancy of Zn", "symbol": "Na_Zn–v_Zn", "method": "The defects' values and the gaps are calculated by DFT, and not measured. The main ones are the hybrid HSE06's, with PBE0's and r²SCAN's beside them where those were obtained. The program is the DFT code, a plane-wave PAW code, at 420 eV, with one mean-value k-point in each supercell. In every functional the cell is held at r²SCAN's lattice, and the host's sites and the distances between them are r²SCAN's. At each charge r²SCAN relaxed many starts in the small cell (sites, bonds made or broken, spins and random moves), and the best of those in the main cell. HSE06 then relaxed the best few at the charges that might be stable, with further starts where a carrier might settle on one atom. PBE0, whose gap is wider, relaxed HSE06's lowest states again. Charged cells have Kumagai and Oba's correction (Phys. Rev. B 89, 195205), by our own code, with the static permittivity. Band edges are the perfect crystal's in the same functional, a hybrid's from a coarse mesh plus r²SCAN's change to a fine one, and they aren't shifted to the measured gap. As a check of the size, r²SCAN's lowest structures were relaxed again in the large cell. There is no spin–orbit coupling, dispersion term or vibrational energy. Each run's spin is collinear and fixed. Open shells with no net spin were tried only on dangling bonds in a covalent crystal, or where some moments had turned over by themselves. Holes on separate anions were mostly tried only with parallel spins, so their net spin is undecided.", "known_error": "Against 60 measured levels of pairs, most of them in Si and none a deep one in an oxide, this method's HSE06 missed by 0.09 eV on average and by at most 0.42, so close levels or spins may be in the wrong order, and 14 of the 60 came out metastable or at or beyond a band's edge. Against 18 measured binding energies HSE06 missed by 0.21 eV on average and by at most 0.74, nearly always binding too strongly. Other functionals' values weren't checked against measurements. Levels in wide-gap oxides and nitrides are probably less sure, since they move with the share of exact exchange. The large cell moved about 95% of r²SCAN's levels and bindings by 0.09 eV or less, though it tends to move a layered host's further. Searching 61 defects again, with three times the random moves, found a lower state in HSE06 for 5 of them, by 0.2 to 0.5 eV, and at 7 of 183 stable charges.", "definitions": "The two parts are nearest neighbours of their kinds of site, and an interstitial lies beside its partner or on an atom beside it. A binding energy is the separate parts' energy less the pair's, so it's positive where they attract. At a fixed charge the parts share it in the cheapest way that their counted states allow, which may leave a hole (h⁺) or an electron (e⁻) to the crystal. At a given Fermi level each has its own stable charge, and electrons come and go at that level. A neutral defect is the lowest of its neutral state and its charged ones with their carriers given to the crystal, at the band's edge or self-trapped. Each charge has the lowest sites, shape and spin that were found for it, so a level may join states on unlike sites. Levels are thermodynamic. Stable charges, structures and unlabelled values are HSE06's. A level at or just beyond an edge is of a localised state, and may lie inside the real gap, above all where HSE06's is too narrow. Another functional's values are for the same charges, from its own valence band, and may lie outside its own gap. They're left out where no such state was obtained in it, or its lowest isn't counted. A state isn't counted if a carrier has over 30% of its weight spread on the far half of the atoms, so shallow, hydrogen-like levels are missing, and such a donor or acceptor shows as charged across the gap. Nor is one in which the host breaks down at an extreme charge, by joining its anions with more holes than the parts bring or by further atoms leaving their sites, though most that have a milder charge's shape do count, as do most pairs with v_O at +2. Such states weren't searched in full. A state's energy is its cell's less the perfect cell's, with its electrons exchanged at the valence band's top and no reservoir for its atoms. Its nearest atoms are in Å from its middle. An atom's moment is the spin in its share of the cell, which can be a neighbour's dangling bond's. A small v is a vacancy.", "notes_with_values_in_HSE06_unless_they_name_another_method": ["Some of these results are doubtful; see the notes after them."], "band_gap_eV": {"HSE06": 2.53, "PBE0": 3.21, "r2SCAN": 1.24}, "binding_energies": {"at_fixed_charge": [{"reaction": "Na_Zn(-1) + v_Zn(+1) → Na_Zn–v_Zn(0)", "binding_eV": {"HSE06": 1.34, "PBE0": 1.34, "r2SCAN": 0.3}}, {"reaction": "Na_Zn(-1) + v_Zn(-1) → Na_Zn–v_Zn(-2)", "binding_eV": {"HSE06": -0.03, "PBE0": -0.03, "r2SCAN": -0.4, "r2SCAN_in_the_large_cell": -0.39}}, {"reaction": "Na_Zn(-1) + v_Zn(-2) → Na_Zn–v_Zn(-3)", "binding_eV": {"HSE06": -0.77, "PBE0": -0.77, "r2SCAN": -0.77, "r2SCAN_in_the_large_cell": -0.82}}], "by_fermi_level_in_HSE06": [{"fermi_level": "the valence band's top", "reaction": "Na_Zn(-1) + v_Zn(+1) → Na_Zn–v_Zn(0)", "doubt": "Undecided, since in HSE06 it would move by +0.3 eV with the rearranged states that aren't counted.", "binding_eV": {"HSE06": 1.34}}, {"fermi_level": "mid-gap", "reaction": "Na_Zn(-1) + v_Zn(-2) → Na_Zn–v_Zn(-2) + e⁻", "binding_eV": {"HSE06": -0.21}}, {"fermi_level": "the conduction band's bottom", "reaction": "Na_Zn(-1) + v_Zn(-2) → Na_Zn–v_Zn(-3)", "binding_eV": {"HSE06": -0.77}}], "between_neutral_defects_in_HSE06": {"binding_eV": {"HSE06": 1.67}, "with_their_carriers_in_the_crystal": ["Na_Zn(-1)"]}, "further_apart_in_r2SCAN": {"charge": -3, "about": "Some pairings beyond nearest neighbours, on the nearest pair's kinds of site, each relaxed once at its spin, with no search. A negative energy means that it's bound more strongly.", "pairings": [{"sites_apart_Å": 4.56, "energy_above_the_nearest_pair_eV": {"r2SCAN": -0.21}}, {"sites_apart_Å": 4.56, "energy_above_the_nearest_pair_eV": {"r2SCAN": -0.17}}, {"sites_apart_Å": 4.56, "energy_above_the_nearest_pair_eV": {"r2SCAN": -0.14}}, {"sites_apart_Å": 4.56, "energy_above_the_nearest_pair_eV": {"r2SCAN": -0.13}}]}}, "stable_charges_in_HSE06": [0, -2, -3], "charge_transition_levels": [{"transition": "(0/-2)", "above_valence_band_eV": {"HSE06": 1.22, "PBE0": 1.59, "r2SCAN": 0.35, "r2SCAN_in_the_large_cell": 0.35}, "below_conduction_band_in_HSE06_eV": 1.31}, {"transition": "(-2/-3)", "above_valence_band_eV": {"HSE06": 1.83, "PBE0": 2.21, "r2SCAN": 0.95, "r2SCAN_in_the_large_cell": 1.0}, "below_conduction_band_in_HSE06_eV": 0.71}], "levels_of_metastable_charges_between": [{"transition": "(0/-1)", "above_valence_band_eV": {"HSE06": 1.23, "PBE0": 1.6, "r2SCAN": 0.15, "r2SCAN_in_the_large_cell": 0.15}, "below_conduction_band_in_HSE06_eV": 1.3}, {"transition": "(-1/-2)", "above_valence_band_eV": {"HSE06": 1.22, "PBE0": 1.58, "r2SCAN": 0.55, "r2SCAN_in_the_large_cell": 0.54}, "below_conduction_band_in_HSE06_eV": 1.32}], "parts_alone": {"Na_Zn": {"stable_charges_in_HSE06": [-1], "charge_transition_levels": []}, "v_Zn": {"stable_charges_in_HSE06": [1, 0, -1, -2], "charge_transition_levels": [{"transition": "(+1/0)", "above_valence_band_eV": {"HSE06": 0.34, "PBE0": 0.71, "r2SCAN": -0.18}, "below_conduction_band_in_HSE06_eV": 2.19}, {"transition": "(0/-1)", "above_valence_band_eV": {"HSE06": 0.74, "PBE0": 1.11, "r2SCAN": 0.19, "r2SCAN_in_the_large_cell": 0.2}, "below_conduction_band_in_HSE06_eV": 1.79}, {"transition": "(-1/-2)", "above_valence_band_eV": {"HSE06": 1.09, "PBE0": 1.47, "r2SCAN": 0.57, "r2SCAN_in_the_large_cell": 0.58}, "below_conduction_band_in_HSE06_eV": 1.44}]}}, "states": [{"method": "HSE06", "charge": 1, "stable_for_fermi_levels_eV": null, "net_spin_μB": 0, "structure": "One Na lies on a 4-fold site of Zn, with 4 O at 2.19 to 2.21 Å. A 4-fold site of Zn is empty, 3.04 Å from the Na.", "energy_eV": {"HSE06": 5162.037}, "of_which_Kumagai_Oba_correction_eV": -0.153}, {"method": "HSE06", "charge": 0, "stable_for_fermi_levels_eV": [0.0, 1.22], "net_spin_μB": 1, "structure": "One O lies between the sites, with 1 O at 1.30 Å and 2 Zn at 2.23 to 2.24 Å. One Na lies 0.31 Å from a 4-fold site of Zn, with 4 O at 2.17 to 2.66 Å. A 4-fold site of Zn is empty, 1.59 Å from the O and 2.94 Å from the Na. A 4-fold site of O is empty, 1.08 Å from the O and 4.68 Å from the Na. The two empty sites are 1.97 Å apart. Those two atoms are 3.81 Å apart. Its largest moments, in μB, are 0.50 on O and 0.46 on O.", "energy_eV": {"HSE06": 5159.572}, "of_which_Kumagai_Oba_correction_eV": 0, "nearest_atoms": ["O 0.20 1.01 -0.45", "Na 0.92 -2.65 0.32", "O 0.86 -0.11 -0.47", "O -2.27 -1.12 -0.31", "O -0.53 -0.10 2.51", "O -0.71 -3.92 -0.31", "O 1.06 -2.89 2.50", "Zn 1.29 2.72 0.47", "Zn -0.54 1.67 -2.46", "O 2.72 -3.84 -0.29", "Zn -2.52 2.84 0.54"], "next_state_found": {"method": "HSE06", "higher_by_eV": {"HSE06": 0.48}, "net_spin_μB": 1, "structure": "One Na lies 0.36 Å from a 4-fold site of Zn, with 4 O at 2.19 to 2.50 Å. A 4-fold site of Zn is empty, 2.89 Å from the Na. Of the host's other atoms, these have drawn together: O–O from 3.24 to 1.47 Å. Of the host's other atoms, these have drawn apart: Zn–O from 1.97 to 3.24 Å. Its largest moments, in μB, are 0.87 on O."}}, {"method": "HSE06", "charge": -1, "stable_for_fermi_levels_eV": null, "net_spin_μB": 0, "structure": "One Na lies 0.42 Å from a 4-fold site of Zn, with 4 O at 2.19 to 2.48 Å. A 4-fold site of Zn is empty, 2.81 Å from the Na. Of the host's other atoms, these have drawn together: O–O from 3.24 to 1.47 Å. Of the host's other atoms, these have drawn apart: Zn–O from 1.97 to 3.25 Å.", "energy_eV": {"HSE06": 5160.803}, "of_which_Kumagai_Oba_correction_eV": 0.371}, {"method": "HSE06", "charge": -2, "stable_for_fermi_levels_eV": [1.22, 1.83], "net_spin_μB": 1, "structure": "One Na lies on a 4-fold site of Zn, with 4 O at 2.16 to 2.26 Å. A 4-fold site of Zn is empty, 3.09 Å from the Na. Its largest moments, in μB, are 0.91 on O.", "energy_eV": {"HSE06": 5162.019}, "of_which_Kumagai_Oba_correction_eV": 1.058, "nearest_atoms": ["Na 0.00 -0.96 1.21", "O 1.76 1.98 -1.84", "O -1.76 1.98 -1.84", "O -1.84 -1.97 0.70", "O 1.84 -1.97 0.70", "O 0.00 -1.13 -1.84", "O 0.00 1.21 0.98", "O 0.00 -0.90 3.47"], "next_state_found": {"method": "HSE06", "higher_by_eV": {"HSE06": 0.2}, "net_spin_μB": 1, "structure": "One Na lies between the sites, with 5 O at 2.14 to 2.40 Å and 1 Zn at 2.58 Å. A 4-fold site of Zn is empty, 1.75 Å from the Na. A 4-fold site of Zn is empty, 1.74 Å from the Na. The two empty sites are 3.24 Å apart. Its largest moments, in μB, are 0.92 on O."}}, {"method": "HSE06", "charge": -3, "stable_for_fermi_levels_eV": [1.83, 2.53], "net_spin_μB": 0, "structure": "One Na lies 0.32 Å from a 4-fold site of Zn, with 4 O at 2.19 to 2.25 Å. A 4-fold site of Zn is empty, 2.89 Å from the Na. Of the host's other atoms, these have drawn together: Zn–O from 3.23 to 2.06 Å. Of the host's other atoms, these have drawn apart: Zn–O from 1.98 to 2.77 Å.", "energy_eV": {"HSE06": 5163.844}, "of_which_Kumagai_Oba_correction_eV": 2.022, "nearest_atoms": ["Na 0.00 -0.87 -1.16", "O 0.00 -1.15 1.04", "O -1.79 1.91 0.48", "O 1.79 1.91 0.48", "O 0.00 1.08 -2.16", "O 1.71 -1.99 -2.10", "O -1.71 -1.99 -2.10", "O 0.00 0.88 3.66", "Zn 0.00 -0.91 3.08"], "next_state_found": {"method": "HSE06", "higher_by_eV": {"HSE06": 0.12}, "net_spin_μB": 0, "structure": "One Na lies on a 4-fold site of Zn, with 4 O at 2.10 to 2.32 Å. A 4-fold site of Zn is empty, 3.09 Å from the Na. Of the host's other atoms, these have drawn together: Zn–O from 3.23 to 2.15 Å."}}], "search": {"charges_tried": [-5, -4, -3, -2, -1, 0, 1, 2], "r2SCAN_relaxations_in_the_small_cell": 378, "r2SCAN_relaxations_in_the_main_cell": 44, "HSE06_relaxations": 42}, "host_crystal": {"lattice": "relaxed in r²SCAN", "primitive_cell_Å": ["3.2351 0.0000 0.0000", "-1.6176 2.8017 0.0000", "0.0000 0.0000 5.2112"], "atoms_Å": ["Zn 0.0000 1.8678 5.2096", "Zn 1.6176 0.9339 2.6040", "O 0.0000 1.8678 1.9767", "O 1.6176 0.9339 4.5823"], "static_permittivity_in_r2SCAN_xx_yy_zz": [8.8, 8.8, 9.7], "supercells": {"small": {"atoms": 72, "nearest_image_Å": 10}, "main": {"atoms": 140, "nearest_image_Å": 12.4, "matrix": [[2, 4, -1], [1, -3, -1], [-4, -3, -1]], "k_point": [0.23, -0.23, 0.25]}, "large": {"atoms": 280, "nearest_image_Å": 16}}}, "notes_on_the_results": {"notes_with_values_in_HSE06_unless_they_name_another_method": ["Na_Zn–v_Zn(0) has more of the host's atoms off their sites than at -3, so its further carriers may be held by the rearranged host as much as by the defect.", "Na_Zn–v_Zn(+1) has a state in which atoms of the host have joined or left their sites to take the further holes, which isn't counted. It would lie under the less positive charges for a Fermi level below 0.34 eV.", "Na_Zn(+1) has a state whose carrier is too diffuse for this cell (37% of it is on the far half of the atoms), which isn't counted. As the cell gives it, it would be stable by up to 0.08 eV, so a level near that band may be missing.", "Na_Zn(0) has a state whose carrier is too diffuse for this cell (36% of it is on the far half of the atoms), which isn't counted. As the cell gives it, it would be stable by up to 0.20 eV, so a level near that band may be missing.", "HSE06 localised no hole on Na_Zn, so a deep level is probably missing. Published DFT with a correction for holes (Lany and Zunger, 2009, arXiv:0905.0018) puts the hole on one O, and (0/-1) at 0.79 eV above the valence band. If so, bindings between neutral defects or at a Fermi level under that one may be off by up to that much."]}, "run_times": ["search of many r²SCAN relaxations, four at a time, in the small cell, 12 runs (71 to 72 atoms): 396 to 1,919 s each on 16 vCPUs (AMD EPYC, Intel Xeon).", "r²SCAN relaxation, in the main cell, 49 runs: 40 to 285 s each on 8 vCPUs (AMD EPYC, Intel Xeon).", "HSE06 band edges, in the primitive cell (4 atoms): 8 s on 32 vCPUs (AMD EPYC).", "r²SCAN band edges, in the primitive cell, 2 runs (4 atoms): 5 to 10 s each on 32 vCPUs (AMD EPYC).", "HSE06 relaxation, in the main cell, 42 runs: 5 to 24 s each on one H100.", "HSE06 relaxation, in the main cell: 133 s on 16 vCPUs (AMD EPYC).", "r²SCAN relaxation, in the large cell: 57 s on 32 vCPUs (AMD EPYC).", "r²SCAN relaxation, in the large cell, 4 runs: 6 to 11 s each on one H100.", "PBE0 relaxation, in the main cell, 5 runs: 5 to 10 s each on one H100.", "PBE0 band edges, in the primitive cell (4 atoms): 7 s on 32 vCPUs (AMD EPYC)."]}